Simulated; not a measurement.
{"title": "A matched pair for the selective deposition of Ru: RuO₄, with no inhibitor, on oxidised TiN and on SiO₂", "precursor": "RuO₄ [ruthenium tetroxide]", "co-reactant": "H₂ [hydrogen]", "series": ["Selective deposition: RuO₄ [ruthenium tetroxide], with no inhibitor, on two surfaces. The first is each member in turn, and the second is amorphous SiO₂ with 4.1 OH per nm²", "Selective deposition: each precursor, with no inhibitor, on two surfaces. The first is TiN(111), with a full layer of O in the places of the next N, and H on one O in three, and the second is amorphous SiO₂ with 4.1 OH per nm²"], "method": "Plane-wave PAW DFT, on periodic slabs. Learned potentials quenched any glass and proposed the poses and paths, and r²SCAN+rVV10 refined the lowest, so it gives the structures, bond lengths and charges. The other functionals' energies are single points on those structures, with hybrids only where the slab has a gap. A lower pose or path may exist, and only a few sorts of first reaction were searched.", "known_errors": "Such calculations failed our test of whether they predict a measured selectivity. A kinetic rule, which we fixed beforehand, turned their energies into a call of growth on one surface, on the other, or with no selectivity. It was right for 22 of 50 published cases (44%), where always saying “no selectivity” is right for 25. Of the 25 selective cases it got 6 and had 3 backwards, and it called 9 of the other 25 selective. Where all the functionals agreed it was right for 19 of 38. On 24 further cases it got 11, as does that same guess. This tests the slabs, the energies and that rule together, and says nothing of any one energy's accuracy. The simpler comparisons of rates that are given here weren't tested themselves, and neither they nor the methods' agreement should be read as a forecast of whether or where a film grows. Each surface is one small, ideal patch, which is taken to stay as it is. A rate is that of the most reactive site that was found, however scarce, so a face with few such sites can seem as reactive as one with many. Steps, grain boundaries, dirt, later reactions, the precursor's decomposition in the gas and the growth of nuclei are left out, so a ratio of first steps' rates isn't a film's selectivity. This method's transition states missed our check against measurements: r²SCAN+rVV10 put 18 of 19, mostly of small molecules on silicon and metals, lower against the gas than experiments do, and was off by 0.38 eV on average (76% of their mean size, or 3.7 decades in a rate at 250 °C), and rev-vdW-DF2 by 0.30 eV (59%). A second check judged r²SCAN+rVV10's mean errors by pass marks that we fixed beforehand. Its measurements are mostly of small molecules, and its desorptions mostly of weakly bound ones, near 200 K. The 55 free-energy barriers to desorption from metals were 22% off, mostly too high, which passes, but is no better than guessing one value for all (rev-vdW-DF2 was 30% off, mostly too low, and misses). Without Au and Ag r²SCAN+rVV10's error is 32%, which would miss. The 31 on bare oxides and graphite were 18% off, which passes (rev-vdW-DF2 was 29% off, and misses). The 20 prefactors of desorption were 1.5 decades off, mostly too high, which only just passes, but is no better than guessing one value for all. The 16 free-energy barriers to a first reaction on metals were 26% off, mostly too low, which misses (rev-vdW-DF2 was 26% off, mostly too low, and misses). The 14 free-energy barriers to a layer's decomposition on metals were 51% off, mostly too high, which misses, and is no better than guessing one value for all (rev-vdW-DF2 was 50% off, and misses). The worst was four times too high, in a perfect layer that left its fragments no free site, and 3 more layers gave no value. The 10 chances that a precursor reacts at a collision were 4.2 decades off, too high in 8, which misses, and is no better than guessing one value for all (rev-vdW-DF2 was 4.0 decades off, too high in 8, and misses). About half of those references are our estimates from the dose that saturates a face, whereas the calculation is for its best site. The 12 chances that H₂ or CH₄ reacts at a collision with a metal were 1.6 decades off, too high in 12, which passes (rev-vdW-DF2 was 1.0 decades off, too high in 10, and passes). The 43 full layers' densities were 27% off, which misses. On metals the outcome was right for 42 of 43 molecules that react on heating, and 18 of 27 that leave whole, which misses. Another 5 of its slowest cases hadn't ended. No rate was checked for a precursor of Mo, Ru or Hf, on a native oxide, or for any precursor on a layer. Our oxidised TiN ends in a closed, ordered layer, in which each O is bonded to three Ti, with no terminal OH or open Ti. In r²SCAN+rVV10 at 250 °C, eight inhibitors reacted 3 to 26 decades more slowly on it than on our amorphous TiO₂, so a real, disordered oxide on TiN may be far more reactive. The SiO₂ slab isn't in its lowest form. The values here count from the slab as it was prepared, unless they say otherwise.", "definitions": "Energies are electronic ones, in eV, with no zero-point term. A binding energy, a top and a reaction energy count from the surface and the molecule apart, and are negative where they lie lower. A reaction's top is its highest saddle, or what stands in for one, and its products may lie higher still. Its barrier is that top above the whole molecule's bound state, as it's given. No barrier was searched between that state and the gas or a path's start, so the desorption barrier is taken as the binding's size. A reaction's values are those of the site where its path was followed, and its product may lie lower at another. A table of the fastest reaction's rates takes each method's own fastest at each temperature. A star marks what is bound to the surface, and ·H a molecule or ligand that has taken up a hydrogen.", "rates": {"about": "Rates are by transition-state theory, from each named method's energies on r²SCAN+rVV10's structures, with a value for each temperature. The spread is the range of the methods' logarithms. rev-vdW-DF2 and optB88-vdW are close kin, so their agreement shows little. Gases are ideal, with their translation, rigid rotation, symmetry number and spin. Calculated vibrations are r²SCAN+rVV10's harmonic ones, of the whole molecule and of the surface's light atoms that it engages. A small imaginary one counts as real, and any under 50 cm⁻¹ is raised to that. Estimated vibrations come from a rule of ours, which turns a gas's rigid motions into soft vibrations and is fitted to calculated ones, so their prefactors are only typical ones. On 919 calculated states, most of them outside that fit, it misses the free energy's thermal part by 12% on average (about 13-fold in a rate at 280 °C), and by far more with bulky ligands, so it's shifted to match a like calculated state where there is one. Where H₂ meets a precursor's fragment, the estimate for a top or an added product is instead the median of the like calculated ones, which misses those by 7% on average. Every site is taken to cover 0.2 nm², to match the calculated one, to ignore its neighbours and to trap each molecule that strikes it while it's empty. Desorption follows from that by detailed balance. “At once” marks a constant over kT/h, about 10¹³ s⁻¹, where this theory fails and no spread is given. A reaction's rate is how fast an unreacted site is converted for good, if that were its only reaction. A product can fall back until its by-product leaves, or until a further step uses it up, which is assumed to take a second. Only the time that a site spends unreacted is counted, so a rate can exceed that step's. The rate includes the wait for a molecule, so it can't exceed the collisions, and methods that all reach that limit may still differ on the barrier. Tunnelling, other conformers and a weakly bound molecule's free gliding are left out, so the spread isn't the whole error. These are single steps on an ideal face, and not rates of growth.", "celsius": [150, 250, 350], "pressures_Pa": {"precursor": 10, "co-reactant": 100}}, "surfaces": {"oxidised TiN": {"is": "TiN(111), with a full layer of O in the places of the next N, and H on one O in three", "note": "The full, ordered layer is an idealised ending.", "work_function_eV": {"r²SCAN+rVV10": 3.53}}, "SiO₂": {"is": "amorphous SiO₂ with 4.1 OH per nm²", "note": "This is one patch of 1.5 nm² of one glass, whose sites differ from each other and from other patches'. It has strained small rings, and hollows about 5 Å deep.", "slab's_band_edges_from_the_vacuum_eV": {"r²SCAN+rVV10": {"highest_filled": -8.15, "lowest_empty": -1.93}, "HSE06-D3(BJ)": {"highest_filled": -9.09, "lowest_empty": -1.75}}}}, "precursor_on_the_clean_surfaces": {"SiO₂": {"cell": "1.45 nm², 101 atoms before the gas, 1×1 k-points and 540 eV", "whole_molecule": {"held_by": "no bond or hydrogen bond, going by distances", "shortest_distances_Å": {"its Ru to the face's O": 3.24}, "bader_charge_of_the_bound_molecule_e": -0.02, "binding_energy_eV": {"r²SCAN+rVV10": -0.64, "rev-vdW-DF2": -0.49, "optB88-vdW": -0.7, "HSE06-D3(BJ)": -0.7, "ωB97M-V": -0.62, "spread": "0.21 eV (33%)"}, "vibrations": "calculated", "desorption": {"log10_prefactor_per_second_at_250_C": 15.2, "log10_rate_constant_per_second": {"r²SCAN+rVV10": [8.9, 10.1, 10.9], "rev-vdW-DF2": [10.6, 11.5, 12.1], "optB88-vdW": [8.2, 9.5, 10.4], "HSE06-D3(BJ)": [8.2, 9.6, 10.5], "ωB97M-V": [9.1, 10.3, 11.1], "spread": [2.4, 2.0, 1.7]}}}, "fastest_reaction_by_r²SCAN+rVV10_at_250_C": {"equation": "O–H* + RuO₄ → O–RuO₃(OH)*", "doubts": ["Some of these results are doubtful; see the notes after them."], "sort": "addition of the face's O–H to its oxo ligand", "lengths_at_its_top_Å": {"O–H, parting": 1.39, "H–O, forming": 1.07, "Ru–O, forming": 2.22}, "bader_charge_of_the_gas's_atoms_at_its_end_e": -0.1, "top_eV": {"r²SCAN+rVV10": 0.64, "rev-vdW-DF2": 0.71, "optB88-vdW": 0.53, "HSE06-D3(BJ)": 0.81, "ωB97M-V": 0.97, "spread": "0.44 eV (69%)"}, "reaction_energy_eV": {"r²SCAN+rVV10": 0.51, "rev-vdW-DF2": 0.62, "optB88-vdW": 0.41, "HSE06-D3(BJ)": 0.64, "ωB97M-V": 0.67, "spread": "0.26 eV (51%)"}, "vibrations": "calculated", "log10_prefactor_per_second_at_250_C": 11.0, "notes_on_the_results": {"doubts": ["By r²SCAN+rVV10 at 250 °C its product mostly falls back, so its rate rests on the assumed further step, and would be higher if that is quicker."]}}}}, "co_reactant_on_the_clean_surface": {"oxidised TiN": {"cell": "0.93 nm², 112 atoms before the gas, 3×3 k-points and 540 eV", "whole_molecule": {"held_by": "no bond or hydrogen bond, going by distances", "shortest_distances_Å": {"its H to the face's H": 2.23}, "bader_charge_of_the_bound_molecule_e": 0.0, "binding_energy_eV": {"r²SCAN+rVV10": -0.08, "rev-vdW-DF2": -0.08, "optB88-vdW": -0.1, "spread": "0.02 eV"}, "vibrations": "calculated", "desorption": {"log10_prefactor_per_second_at_250_C": 12.7, "log10_rate_constant_per_second": {"r²SCAN+rVV10": [12.8, 12.8, 12.8], "rev-vdW-DF2": [12.8, 12.8, 12.8], "optB88-vdW": [12.6, 12.6, 12.6], "spread": [0.2, 0.2, 0.2]}}}, "fastest_reaction_by_r²SCAN+rVV10_at_250_C": {"equation": "OH* + H₂ → H* + H₂O", "sort": "condensation of its H–H with the face's O–H group", "lengths_at_its_top_Å": {"H–H, parting": 1.14, "H–O, forming": 1.04, "Ti–H, forming": 1.76}, "barrier_eV": {"r²SCAN+rVV10": 2.64, "rev-vdW-DF2": 2.62, "optB88-vdW": 2.71, "spread": "0.09 eV (3%)"}, "top_eV": {"r²SCAN+rVV10": 2.56, "rev-vdW-DF2": 2.54, "optB88-vdW": 2.6, "spread": "0.06 eV (2%)"}, "reaction_energy_with_the_by_product_in_the_gas_eV": {"r²SCAN+rVV10": 1.66, "rev-vdW-DF2": 1.53, "optB88-vdW": 1.62, "spread": "0.13 eV (8%)"}, "desorption_barrier_of_the_by_product_eV": {"r²SCAN+rVV10": 0.65, "rev-vdW-DF2": 0.59, "optB88-vdW": 0.62, "spread": "0.06 eV (9%)"}, "vibrations": "calculated", "log10_prefactor_per_second_at_250_C": 10.5}, "log10_rate_of_the_fastest_reaction_per_site_per_second": {"r²SCAN+rVV10": [-27.7, -21.6, -17.6], "rev-vdW-DF2": [-27.4, -21.4, -17.4], "optB88-vdW": [-28.1, -22.0, -17.9], "spread": [0.7, 0.6, 0.5]}, "other_reactions": [{"equation": "H₂ → H* + H*", "r²SCAN+rVV10": {"top_eV": 2.7, "reaction_energy_eV": 1.2}}]}}, "comparison": {"about": "These are calculated steps on ideal slabs, and no forecast of whether or where a film grows, even where the methods agree. A rule that we built on such steps called 22 of 50 published cases of selective deposition rightly (44%), where always saying “no selectivity” gets 25. What follows comes from the same states as the rates above. The precursor's uptake is how often an empty site gains it for at least a second. Where the bound molecule stays that long, every collision is assumed to count, less any that a calculated saddle before that state turns back. Otherwise it's the collisions times the chance of its likeliest reaction that leaves its central atom there. It has a range where a product can fall back or carry that atom off, or where the whole molecule, if it ignored its neighbours, would fill most sites but leaves within a second, as the further step that uses that state up takes a second or no time. Where r²SCAN+rVV10 has a by-product leave within that second, its calculated exit is the further step, and gives no range.", "log10_of_the_precursor's_uptake_on_oxidised TiN_over_that_on_SiO₂": {"r²SCAN+rVV10": ["11.3 to 23.4", "10.0 to 22.0", "9.1 to 21.1"], "rev-vdW-DF2": ["12.2 to 24.7", "10.7 to 23.1", "9.6 to 21.9"], "optB88-vdW": ["10.1 to 22.2", "9.0 to 21.1", "8.2 to 20.3"], "spread": [2.5, 2.0, 1.6]}, "at_250_C": "By r²SCAN+rVV10, on oxidised TiN the precursor binds by 3.5 eV and stays, and is assumed to be taken up at every collision, which is an upper limit, as any barrier on its way in is left out. On oxidised TiN the face has to rearrange to reach its bound state. On SiO₂ the precursor is taken up by reacting (O–H* + RuO₄ → O–RuO₃(OH)*), at under 10^-10 s⁻¹, or at about 10^-6 s⁻¹ if that product, which can fall back, is used up at once. Its calculated uptake is at least tenfold faster on oxidised TiN by all 3 methods."}, "run_times": {"about": "Measured hours of all the calculations that this pair draws on, most of which other records share. A card is a GPU.", "programs": ["dft", "dft", "PET-MAD-S 1.6.0", "simple-dftd3 1.7"], "r²SCAN+rVV10": {"core_hours": 1722.73}, "rev-vdW-DF2": {"core_hours": 96.19}, "optB88-vdW": {"core_hours": 79.48}, "HSE06-D3(BJ)": {"core_hours": 0.04, "card_hours": 0.03}, "ωB97M-V": {"core_hours": 0.08, "card_hours": 0.05}, "searches, and other runs": {"core_hours": 250.85, "card_hours": 0.04}}}